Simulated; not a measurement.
{"formula": "SrO", "space_group": "Fm-3m", "property": "the elastic constants, and the bulk, shear and Young's moduli", "method": {"name": "small strains, starting from the crystal as relaxed in r²SCAN+D4", "program": "our DFT code", "run_in": "r²SCAN+D4", "as_run": ["Our DFT code strained the relaxed crystal, in r²SCAN+D4."], "in_general": "The cell is strained slightly along each independent direction, its atoms are relaxed, and the elastic constants are read from the stresses, in the ground state's own method and magnetic order. The moduli are Hill's means for a dense polycrystal at 0 K. They say how a perfect crystal gives at first, and nothing of when it yields or breaks. Our DFT code, VASP or ABINIT gives the forces and stresses, and our own scripts fit the constants to them. Outside our DFT code they also relax the atoms, and they correct VASP's stress for its cutoff."}, "notes": ["Our DFT code strained the relaxed crystal, in r²SCAN+D4."], "values": {"bulk_modulus_in_GPa": 95, "shear_modulus_in_GPa": 61, "Young's_modulus_in_GPa": 150}, "structure": {"cell": {"a": 5.149}, "sites": [["Sr", "4a", 0, 0, 0], ["O", "4b", 0.5, 0.5, 0.5]], "relaxed_in": "r²SCAN+D4", "starting_structure": "a measured one from the Crystallography Open Database"}, "notes_on_the_results": {"notes": ["Elastic constants in GPa (atoms relaxed under strains of about 1%): C₁₁ = 188, C₁₂ = 48.8, C₄₄ = 55.5.", "A polycrystal, by Hill's mean: bulk modulus 95.2 GPa, shear modulus 60.8 GPa, Young's modulus 150 GPa, Poisson's ratio 0.24.", "A scan of these strained cells with the program dftd4 found no sharp step in D4."]}, "run_times": {"this_calculation": ["Our DFT code, r²SCAN+D4 relaxation in a fixed cell for the elastic constants, 3 runs (2 atoms, 8×8×8 k-mesh, 1 step): 2 to 3 s each on 4 vCPUs, summing to 7 s.", "dftd4, D4 dispersion coefficients under strain (2 atoms): 1 s on 4 vCPUs (AMD EPYC).", "Together these used 32 vCPU-seconds."]}}